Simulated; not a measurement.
{"formula": "Cs3GaTe3", "space_group": "C2/m", "property": "effective masses", "method": {"name": "r²SCAN+rVV10 without spin–orbit coupling or phonons, as the bare bands' conductivity masses, averaged over each edge's carriers at 300 K", "program": "The DFT code and BoltzTraP2 26.3.1", "known_error": "In our tests against HSE06 with spin–orbit coupling, r²SCAN's mean masses were 8% off for the electrons of 12 semiconductors and 13% off for the holes of nine, which were mostly too light."}, "notes": ["A carrier's mass is the harmonic mean over directions.", "The distance to the next band is the least at one k-point, among the states within 0.1 eV of the edge.", "Spin–orbit coupling on its heavy atoms can change the masses markedly.", "Coordinates of k are in the reciprocal axes of the conventional cell.", "The remaining notes are on the crystal's structure and ground state.", "The gap in r²SCAN+rVV10 is typically 20 to 30% too narrow, by our tests."], "values": {"electron_mass_mₑ": 0.83, "electron_masses_by_direction_mₑ": {"at 21° from [101]": 0.42, "along b": 0.94, "at 14° from [10−1]": 5.8}, "electron_density_of_states_mass_mₑ": 1.5, "effective_density_of_conduction_states_at_300_K_per_cm3": 4.8e+19, "conduction_bottom_at": "zone-boundary point k = (0, 1, 0.5)", "distance_to_the_next_conduction_band_eV": 0.53, "hole_mass_mₑ": 2.9, "hole_masses_by_direction_mₑ": {"at 3° from [101]": 2.4, "along b": 2.5, "at 9° from [10−1]": 4.9}, "hole_density_of_states_mass_mₑ": 3.1, "effective_density_of_valence_states_at_300_K_per_cm3": 1.3e+20, "valence_top_at": "zone-boundary point k = (0, 1, 0)", "distance_to_the_next_valence_band_eV": 0.04}, "structure": {"cell": {"a": 10.095, "b": 14.409, "c": 9.101, "beta": 103.57}, "sites": [["Cs", "4g", 0, 0.1681, 0], ["Cs", "4h", 0, 0.2552, 0.5], ["Cs", "4i", 0.3908, 0, 0.1488], ["Ga", "4i", 0.1608, 0, 0.656], ["Te", "4i", 0.1089, 0, 0.3504], ["Te", "8j", 0.2137, 0.3527, 0.2187]], "relaxed_in": "r²SCAN+rVV10", "starting_structure": "a calculated one, made by putting other elements into a structure from the Materials Project or the Crystallography Open Database and relaxing it with the learned potential PET-OMat"}, "ground_state": {"method": "r²SCAN+rVV10", "program": "dft", "energy_above_hull_meV_per_atom": 15, "magnetic_order": "none"}, "notes_on_the_results": {"notes": ["The remaining notes are on the crystal's structure and ground state.", "The crystal lies 15 meV per atom above another structure of this formula, one built by analogy with a form of Cs₃AlTe₃, in space group P2_1/c."]}, "run_times": {"this_property": ["r²SCAN+rVV10 single point with band energies, 6 runs (14 atoms, 18 k-points): from 12 s (bands at 60 k-points) to 64 s (bands at 262 k-points) on 16 vCPUs, summing to 3.3 min.", "BoltzTraP2, band interpolation and Boltzmann transport (14 atoms, 9 bands, 523 irreducible k-points): 11 s on 4 vCPUs (AMD EPYC).", "Together these used 54 vCPU-minutes."]}}